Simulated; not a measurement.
{"material": "amorphous SiO₂/largely crystalline HfO₂ with an oxide layer of 75% Ac and 25% Ce", "family": "dipole layers between amorphous silica and largely crystalline hafnia", "design": {"dopant": "Ac", "codopant": "Ce", "share": 25}, "added_cations_1e14_per_cm2": {"Ac": 5.44, "Ce": 1.81}, "method": "Learned potentials made this structure. NEP89 quenched the two films, and PET-MAD relaxed them, and then, with every mass set to 25 u, melted the middle of the stack at 5000 K, held it at 3200 K for 4.5 ps, cooled it to 1400 K in 9 ps and then to 100 K, and relaxed it. r²SCAN at 500 eV (PAW, Γ point, dipole correction) then relaxed it for up to 12 steps, towards 0.12 eV/Å. Atoms tagged 0 stayed where the potentials put them, and those tagged 2 moved as one body. The undoped stacks' and crystalline oxides' values were calculated beforehand in the DFT code, with the same PAW files. A threshold shift is the vacuum step of a blank, which is the same stack with a layer of HfO₂, less this stack's.", "check_against_measurements": "This method missed its check: for six elements, differences between mean shifts were 0.32 V off, where 0.25 was allowed and predicting no change gives 0.44. That supports a large change's direction, and not its size. The other quantities are unchecked. No measured shift was compared for Ac. No measured shift was compared for Ce.", "limits": "There is no silicon channel, gate metal or fixed charge, and the layer was put at the interface by hand. The potentials have no explicit long-range electrostatics. PET-MAD's energies favour large dipoles more than r²SCAN's do, so it probably exaggerates differences between layers. The slab's free faces can set its gap. The melt's height is fixed by an assumed volume for each oxide, which the added thickness mostly repeats.", "note": "This is one small glass. Its step scatters from glass to glass by 0.6 to 1.2 V, depending on the layer, so only the mean of many is a prediction. A state's shares are as the DFT code divides it among the atoms, and another division would give other shares.", "zero_of_the_shifts": "The blank only adds HfO₂ to HfO₂, which should shift nothing, yet its vacuum step lies 0.26 ± 0.05 V from that of the stack with no layer, for an unknown cause. So the zero of these shifts is unsure by about that much, and those from the blank were mostly more negative than the measured ones.", "threshold_shift_of_all_cells_V": {"mean": -0.518, "standard_error": 0.067, "cells": 126, "mean_from_the_stack_with_no_layer": -0.249}, "r2SCAN": {"vacuum_step_hafnia_less_silica_eV": -1.89, "slab_gap_eV": 1.548, "highest_filled_state_shares": {"O": 0.94, "Si": 0.04, "Hf": 0.0, "Ce": 0.0, "Ac": 0.02}, "lowest_empty_state_shares": {"O": 0.04, "Si": 0.0, "Hf": 0.0, "Ce": 0.96, "Ac": 0.0}, "threshold_shift_V": 0.264, "largest_force_left_eV_per_angstrom": 0.168, "dopants": {"Ac": {"effective_coordination_number": 6.11, "oxygen_bond_angstrom": 2.552, "share_of_its_oxygens_on_Si": 0.56, "share_of_its_oxygens_on_Hf": 0.53}, "Ce": {"effective_coordination_number": 5.66, "oxygen_bond_angstrom": 2.259, "share_of_its_oxygens_on_Si": 0.38, "share_of_its_oxygens_on_Hf": 0.54}}, "Si_O_Si_bridges": 39, "oxygens_on_one_Si": 18, "O_O_bonds": 0}, "structure_from_the_learned_potentials": {"cell_angstrom": [10.5, 10.5, 30.0], "elements": "O Si O O O O O O O O O O O Si Si Si O O Si Si O O O O Si Si O Si Si O Si O Si O O O O Si O Si Si O O O Si O O O O O Si O O O O O O O Si O Si O Si O O Si Si Si Si O O O O Hf O O O Hf O O O Hf O O Hf O O Hf Hf O O Hf O O O O Hf O O O O Hf Hf O Hf O Hf Hf O Hf O O O Hf O O Hf O O Hf O O O Hf Hf O Hf O O O O Hf Hf O O Hf O O O O O Hf O O O Ce Ac O O Ac Ac Ac O O O O Ac O O Ac O Ce O O O", "tags": "100110001110111100110010000011100110110001111101011010011110000111001100121121222111221122211111122121222221211212221121221121112212211221112221111111111111111111111", "positions_angstrom": [[8.681, 5.67, 14.406], [8.002, 7.991, 6.152], [7.133, 3.147, 7.523], [7.883, 6.568, 9.627], [3.066, 5.818, 11.244], [8.863, 3.274, 5.615], [6.727, 7.056, 5.765], [1.797, 2.548, 8.602], [8.842, 7.723, 12.559], [4.824, 6.675, 13.259], [2.966, 8.023, 9.805], [3.029, 1.208, 6.688], [0.172, 9.574, 11.982], [7.625, 9.807, 15.432], [10.044, 3.994, 11.831], [9.613, 6.547, 13.412], [7.755, 9.486, 5.49], [6.931, 1.698, 5.266], [5.459, 3.164, 13.355], [3.84, 8.814, 16.006], [6.109, 5.636, 7.898], [7.339, 0.576, 7.626], [8.465, 3.52, 11.793], [2.779, 5.827, 8.504], [5.842, 5.8, 6.311], [6.678, 1.872, 8.393], [9.803, 2.257, 8.071], [6.895, 0.259, 6.068], [3.65, 9.489, 9.791], [2.445, 5.49, 13.814], [3.664, 5.651, 12.762], [10.271, 7.116, 8.283], [10.006, 3.238, 6.752], [6.543, 4.019, 14.15], [4.231, 4.074, 12.792], [5.298, 10.439, 6.07], [10.166, 5.566, 12.208], [7.119, 3.131, 10.993], [10.113, 4.796, 7.198], [2.876, 5.554, 6.904], [8.895, 7.682, 8.941], [7.268, 1.989, 9.873], [0.106, 3.191, 13.119], [4.858, 9.661, 10.81], [9.125, 9.043, 11.627], [2.39, 10.386, 10.333], [8.03, 8.326, 7.737], [6.495, 4.448, 10.296], [1.516, 6.285, 6.319], [6.984, 0.504, 14.509], [1.208, 0.269, 11.36], [4.183, 9.732, 8.236], [7.944, 10.022, 11.981], [0.881, 2.665, 6.103], [4.234, 6.1, 6.18], [9.276, 8.734, 10.06], [1.738, 0.778, 12.799], [2.358, 8.691, 15.352], [3.482, 6.512, 9.832], [3.01, 3.944, 6.71], [10.464, 6.344, 6.859], [6.355, 4.455, 5.496], [4.367, 0.51, 7.273], [0.137, 3.704, 10.341], [0.24, 1.18, 10.409], [6.446, 5.831, 9.445], [2.219, 2.569, 7.022], [7.271, 3.165, 5.91], [0.352, 2.409, 9.354], [5.124, 6.617, 9.958], [9.401, 7.14, 5.853], [5.075, 1.674, 8.176], [3.804, 7.278, 21.079], [9.128, 10.131, 24.306], [0.816, 9.416, 17.535], [1.713, 1.681, 18.733], [5.628, 8.668, 22.913], [9.165, 6.077, 20.596], [2.128, 0.89, 22.726], [2.129, 3.416, 22.914], [7.378, 0.925, 24.682], [3.756, 8.564, 19.497], [1.987, 9.629, 20.082], [6.893, 10.204, 16.876], [7.377, 7.549, 23.202], [3.876, 6.175, 24.674], [9.228, 9.965, 15.44], [4.118, 3.795, 17.981], [2.128, 10.133, 24.307], [3.879, 8.983, 24.734], [9.126, 0.885, 22.723], [5.644, 1.322, 20.58], [7.445, 7.314, 21.051], [8.944, 2.315, 18.955], [4.418, 10.302, 20.086], [5.474, 7.508, 19.123], [7.314, 3.566, 18.352], [3.878, 0.925, 24.677], [2.128, 8.666, 22.915], [6.901, 2.561, 16.562], [5.629, 6.142, 22.721], [2.208, 5.759, 20.357], [3.878, 2.3, 23.207], [9.128, 3.411, 22.918], [5.628, 4.884, 24.303], [7.375, 3.735, 24.732], [3.876, 7.551, 23.204], [2.15, 0.396, 17.299], [7.377, 8.983, 24.729], [5.578, 1.182, 15.996], [3.654, 9.446, 17.533], [0.379, 3.732, 24.732], [4.107, 4.903, 20.084], [5.629, 10.134, 24.306], [9.13, 8.662, 22.914], [0.375, 6.173, 24.682], [8.952, 1.103, 20.572], [0.712, 3.814, 16.095], [9.131, 6.135, 22.722], [2.175, 1.034, 20.644], [2.122, 6.139, 22.724], [3.879, 3.734, 24.732], [8.832, 4.351, 17.278], [0.446, 8.508, 19.279], [0.378, 7.546, 23.208], [0.414, 7.293, 21.059], [5.726, 6.06, 20.516], [0.384, 1.872, 21.064], [0.379, 8.982, 24.734], [7.377, 6.176, 24.674], [3.866, 1.784, 17.004], [2.128, 4.883, 24.306], [7.377, 2.298, 23.208], [0.285, 4.841, 20.184], [2.244, 4.583, 18.482], [0.378, 2.297, 23.206], [5.628, 3.417, 22.912], [7.164, 0.056, 20.132], [1.365, 0.94, 15.605], [5.825, 4.898, 17.798], [5.631, 0.891, 22.725], [9.128, 4.882, 24.306], [0.376, 0.923, 24.678], [7.458, 4.961, 20.004], [9.622, 9.872, 19.816], [0.248, 3.549, 18.242], [6.134, 6.055, 15.41], [3.734, 4.466, 16.16], [0.235, 7.334, 14.308], [5.873, 9.318, 12.794], [7.516, 8.774, 18.762], [1.957, 6.142, 16.011], [4.645, 9.905, 15.165], [2.17, 7.206, 18.948], [6.13, 2.446, 12.076], [3.769, 2.154, 21.098], [8.808, 3.322, 14.952], [9.394, 7.182, 18.914], [4.293, 7.305, 16.225], [2.252, 2.824, 14.276], [4.752, 2.061, 14.306], [0.592, 9.618, 14.444], [5.588, 2.539, 18.985], [7.378, 2.307, 21.165], [7.114, 8.334, 14.995]]}, "structure_after_r2SCAN": {"cell_angstrom": [10.5, 10.5, 30.0], "elements": "O Si O O O O O O O O O O O Si Si Si O O Si Si O O O O Si Si O Si Si O Si O Si O O O O Si O Si Si O O O Si O O O O O Si O O O O O O O Si O Si O Si O O Si Si Si Si O O O O Hf O O O Hf O O O Hf O O Hf O O Hf Hf O O Hf O O O O Hf O O O O Hf Hf O Hf O Hf Hf O Hf O O O Hf O O Hf O O Hf O O O Hf Hf O Hf O O O O Hf Hf O O Hf O O O O O Hf O O O Ce Ac O O Ac Ac Ac O O O O Ac O O Ac O Ce O O O", "tags": "100110001110111100110010000011100110110001111101011010011110000111001100121121222111221122211111122121222221211212221121221121112212211221112221111111111111111111111", "positions_angstrom": [[8.605, 5.799, 14.266], [8.002, 7.991, 6.152], [7.133, 3.147, 7.523], [7.857, 6.614, 9.65], [2.995, 5.958, 11.202], [8.863, 3.274, 5.615], [6.727, 7.056, 5.765], [1.797, 2.548, 8.602], [8.724, 7.913, 12.508], [4.818, 6.741, 13.188], [2.885, 8.079, 9.72], [3.029, 1.208, 6.688], [0.161, 9.652, 11.92], [7.628, 10.163, 15.352], [10.012, 4.169, 11.702], [9.522, 6.697, 13.291], [7.755, 9.486, 5.49], [6.931, 1.698, 5.266], [5.397, 3.295, 13.166], [3.853, 8.977, 15.731], [6.109, 5.636, 7.898], [7.339, 0.576, 7.626], [8.451, 3.616, 11.736], [2.779, 5.827, 8.504], [5.842, 5.8, 6.311], [6.678, 1.872, 8.393], [9.803, 2.257, 8.071], [6.895, 0.259, 6.068], [3.573, 9.537, 9.762], [2.414, 5.576, 13.735], [3.634, 5.755, 12.686], [10.271, 7.116, 8.283], [10.006, 3.238, 6.752], [6.489, 4.195, 13.884], [4.153, 4.168, 12.604], [5.298, 10.439, 6.07], [10.067, 5.76, 12.045], [7.116, 3.187, 10.932], [10.113, 4.796, 7.198], [2.876, 5.554, 6.904], [8.895, 7.682, 8.941], [7.321, 2.034, 9.838], [0.12, 3.388, 12.975], [4.716, 9.721, 10.842], [9.105, 9.196, 11.54], [2.292, 10.456, 10.209], [8.03, 8.326, 7.737], [6.458, 4.495, 10.261], [1.516, 6.285, 6.319], [6.95, 0.787, 14.372], [1.185, 0.352, 11.309], [4.183, 9.732, 8.236], [7.982, 10.246, 11.849], [0.881, 2.665, 6.103], [4.234, 6.1, 6.18], [9.286, 8.786, 10.004], [1.738, 0.838, 12.741], [2.432, 8.835, 14.958], [3.45, 6.59, 9.789], [3.01, 3.944, 6.71], [10.464, 6.344, 6.859], [6.355, 4.455, 5.496], [4.367, 0.51, 7.273], [0.096, 3.857, 10.215], [0.205, 1.328, 10.454], [6.416, 5.885, 9.438], [2.219, 2.569, 7.022], [7.271, 3.165, 5.91], [0.34, 2.49, 9.337], [5.092, 6.692, 9.911], [9.401, 7.14, 5.853], [5.075, 1.674, 8.176], [3.579, 7.428, 20.74], [8.97, 10.258, 23.938], [0.739, 9.375, 16.99], [1.589, 1.901, 18.45], [5.47, 8.794, 22.545], [9.03, 6.236, 20.248], [1.97, 1.017, 22.358], [1.971, 3.542, 22.546], [7.221, 1.051, 24.314], [3.598, 8.67, 19.174], [1.788, 9.863, 19.434], [6.929, 10.682, 16.777], [7.219, 7.676, 22.835], [3.718, 6.302, 24.306], [9.218, 10.425, 15.244], [3.97, 3.907, 17.849], [1.97, 10.259, 23.94], [3.721, 9.11, 24.366], [8.968, 1.012, 22.355], [5.496, 1.346, 20.252], [7.29, 7.413, 20.657], [8.826, 2.329, 18.609], [4.134, 10.4, 19.949], [5.305, 7.662, 18.791], [7.226, 3.616, 18.224], [3.72, 1.052, 24.31], [1.97, 8.792, 22.547], [6.657, 3.006, 16.316], [5.471, 6.268, 22.353], [2.054, 5.914, 20.084], [3.72, 2.427, 22.839], [8.97, 3.537, 22.55], [5.47, 5.011, 23.935], [7.217, 3.862, 24.365], [3.719, 7.678, 22.836], [2.049, 0.514, 17.12], [7.219, 9.11, 24.361], [5.483, 1.442, 15.858], [3.583, 9.613, 17.248], [0.221, 3.859, 24.365], [3.903, 5.004, 19.922], [5.471, 10.26, 23.938], [8.972, 8.789, 22.547], [0.217, 6.3, 24.315], [8.806, 1.13, 20.216], [0.6, 3.962, 15.943], [8.974, 6.261, 22.354], [2.058, 1.153, 20.302], [1.964, 6.266, 22.356], [3.721, 3.861, 24.364], [8.701, 4.497, 17.168], [0.295, 8.592, 18.794], [0.22, 7.672, 22.84], [0.274, 7.489, 20.679], [5.632, 6.085, 20.01], [0.223, 1.944, 20.725], [0.221, 9.108, 24.366], [7.22, 6.303, 24.306], [3.657, 1.913, 16.735], [1.97, 5.01, 23.938], [7.219, 2.424, 22.84], [0.141, 4.978, 19.927], [2.098, 4.724, 18.242], [0.22, 2.424, 22.839], [5.47, 3.544, 22.544], [7.007, 0.062, 19.9], [1.266, 1.057, 15.447], [5.686, 5.086, 18.033], [5.473, 1.018, 22.358], [8.97, 5.009, 23.938], [0.218, 1.049, 24.31], [7.451, 4.996, 19.827], [9.475, 9.971, 19.32], [0.11, 3.698, 17.994], [6.13, 6.107, 15.328], [3.821, 4.664, 16.078], [0.149, 7.48, 14.195], [5.939, 9.417, 12.722], [7.359, 8.857, 18.355], [1.926, 6.349, 15.885], [4.721, 10.077, 14.981], [2.04, 7.325, 18.591], [6.079, 2.49, 11.951], [3.634, 2.306, 20.737], [8.704, 3.376, 14.7], [9.26, 7.261, 18.499], [4.295, 7.478, 16.022], [2.24, 2.956, 14.161], [4.691, 2.233, 14.156], [0.549, 9.734, 14.365], [5.457, 2.491, 18.607], [7.225, 2.4, 20.77], [7.205, 8.607, 15.184]]}, "run_times": ["melt and quench of 2 cells with the learned potential PET-MAD, 64 runs (165 atoms): 2,107 to 7,137 s each on 4 vCPUs (AMD EPYC, Intel Xeon).", "r²SCAN relaxation, 128 runs (165 atoms): 450 to 18,720 s each on 16 vCPUs (AMD EPYC, Intel Xeon).", "HSE06 single point, 4 runs (165 atoms): 809 to 3,202 s each on 16 vCPUs (AMD EPYC, Intel Xeon)."]}